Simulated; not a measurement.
{"formula": "C11H18O3S2", "space_group": "P2_1", "property": "Bader charges", "method": {"name": "r²SCAN+rVV10, with Bader's analysis of the density", "program": "our DFT code", "known_error": "In our tests on over 100 crystals, our DFT code's and VASP's mean charges of an element differed by 0.01 e in the median, and by about 0.3 e at most, in perchlorates, where our DFT code's match a calculation with all the electrons."}, "notes": ["Sites are numbered by element in the order of the structure's list, and are given only where an element's atoms differ by 0.05 e or more.", "A Bader charge is not an oxidation state: in a salt it's usually smaller, and in an alloy it also counts how the atoms share the space.", "Our own script averages the atoms' charges, and gives any maximum of the density on a bond between two like atoms of a non-metal or metalloid to those atoms.", "The remaining notes are on the crystal's structure and ground state.", "In a crystal of molecules, the gap in r²SCAN+rVV10 was typically 35 to 45% narrower than by G₀W₀ in our tests."], "values": {"mean_charges_e": {"C": 0.24, "H": 0.04, "O": -1.1, "S": -0.02}, "charges_of_unlike_sites_e": {"C1": -0.09, "C2": 0.04, "C3": -0.1, "C4": -0.15, "C5": -0.01, "C6": 0.47, "C7": -0.02, "C8": 1.0, "C9": 0.49, "C10": 0.5, "C11": 0.51, "H1": 0.03, "H2": 0.06, "H3": 0.03, "H4": 0.01, "H5": 0.09, "H6": 0.01, "H7": 0.05, "H8": 0.04, "H9": 0.06, "H10": 0.07, "H11": 0.02, "H12": 0.05, "H13": 0.01, "H14": 0.02, "H15": 0.02, "H16": 0.04, "H17": 0.04, "H18": 0.05}, "mean_basin_volumes_Å3": {"C": 7.7, "H": 6.5, "O": 14.1, "S": 25.8}}, "structure": {"cell": {"a": 6.392, "b": 9.475, "c": 9.966, "beta": 99.81}, "sites": [["C", "2a", -0.0063, 0.0143, 0.2505], ["C", "2a", 0.1546, 0.3895, 0.7846], ["C", "2a", 0.1931, 0.3088, 0.6592], ["C", "2a", 0.2078, 0.8768, 0.4743], ["C", "2a", 0.2047, 1, 0.9369], ["C", "2a", 0.2841, 0.4089, 0.3058], ["C", "2a", 0.318, 0.7487, 0.9913], ["C", "2a", 0.3223, 0.8736, 0.8959], ["C", "2a", 0.3933, 0.3247, 0.2081], ["C", "2a", 0.3991, 0.7717, 0.7018], ["C", "2a", 0.4152, 0.8318, 0.561], ["H", "2a", 0.0069, 0.0753, 0.1597], ["H", "2a", 0.0649, 0.5858, 0.6784], ["H", "2a", 0.0405, 0.9719, 0.9414], ["H", "2a", 0.0932, 0.3189, 0.8557], ["H", "2a", 0.1238, 0.9492, 0.5321], ["H", "2a", 0.1542, 0.72, 0.9966], ["H", "2a", 0.1701, 0.3416, 0.3469], ["H", "2a", 0.2078, 0.0851, 0.8638], ["H", "2a", 0.2551, 0.3799, 0.5888], ["H", "2a", 0.2045, 0.5033, 0.2605], ["H", "2a", 0.3076, 0.4298, 0.8372], ["H", "2a", 0.3086, 0.2238, 0.6855], ["H", "2a", 0.2806, 0.0347, 0.0379], ["H", "2a", 0.2938, 0.2396, 0.1576], ["H", "2a", 0.3965, 0.6566, 0.9569], ["H", "2a", 0.3961, 0.7758, 0.0941], ["H", "2a", 0.3838, 0.6568, 0.6995], ["H", "2a", 0.4933, 0.751, 0.5071], ["O", "2a", 0.2345, 0.8365, 0.7591], ["O", "2a", 0.4506, 0.4526, 0.4122], ["O", "2a", 0.4653, 0.4144, 0.1109], ["S", "2a", 0.0427, 0.7218, 0.431], ["S", "2a", 0.2643, 0.9697, 0.3248]], "relaxed_in": "r²SCAN+rVV10", "starting_structure": "a measured one from the Crystallography Open Database"}, "ground_state": {"method": "r²SCAN+rVV10", "program": "our DFT code", "energy_above_hull_meV_per_atom": 157, "magnetic_order": "none"}, "notes_on_the_results": {"notes": ["The remaining notes are on the crystal's structure and ground state.", "Its volume ends 8% smaller than in the measured structure from which it began. The calculation leaves out thermal and zero-point expansion."]}, "run_times": {"this_property": ["Our DFT code, r²SCAN+rVV10 single point with Bader charges (68 atoms, 72 k-points): 30 s on 16 vCPUs (Intel Xeon)."]}}